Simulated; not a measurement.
{"formula": "Mg3Pd2Sn", "space_group": "Cmmm", "property": "orbital make-up of the electronic states", "method": {"name": "r²SCAN, with Löwdin's projections of the states", "program": "our DFT code", "known_error": "In our tests on 61 crystals, our DFT code and VASP agreed within 0.05 eV on a centre and 1 point on a share nine times in ten, but another choice of orbitals often changes a share by 10 to 60% of itself, and typically moves a centre by 0.1 eV, or by 0.3 for an early metal's d and 0.7 for a metal's p."}, "notes": ["Our DFT code projects the states on free atoms' orbitals, made orthogonal by Löwdin's method, and our own script averages over energy, so counts and shares are approximate.", "A shell's centre is the mean energy of the middle 80% of its filled states, over all its element's atoms, and its marks are the means around their 10% and 90% points. Its count includes its share of the bonds, so a formally empty shell has one too.", "Energies are from the Fermi level, and states are counted down to −12 eV, or −17 for Sn 5s and Sn 5p. A shell may have gaps between its marks, so its centre is a mean and needn't be a level. Weight in a distant band can pull a mark far out, and the centre too.", "Densities of states are of both spins, and are converged to about 5%, except beside narrow peaks and in dips. Those at the Fermi level are averaged over about 0.1 eV, so beside a steep edge they take in its tail.", "These states are calculated without spin–orbit coupling, which would split Sn 5p."], "caution": "Some of these results are doubtful; see the notes after them.", "values": {"filled_shells": {"Pd 4d": {"electrons_per_atom": 9.6, "centre_eV": -3.18, "lower_mark_eV": -4.3, "upper_mark_eV": -2.0}, "Sn 5s": {"electrons_per_atom": 1.6, "centre_eV": -7.83, "lower_mark_eV": -9.7, "upper_mark_eV": -2.3}, "Sn 5p": {"electrons_per_atom": 3.7, "centre_eV": -3.2, "lower_mark_eV": -5.9, "upper_mark_eV": -0.6}}, "states_at_the_fermi_level_per_eV_per_atom": 0.24, "mean_states_per_eV_per_atom_in_ranges_from_the_fermi_level": {"−1.5 to 0 eV": 0.37, "−0.3 to 0 eV": 0.28, "0 to 0.3 eV": 0.21, "0 to 1.5 eV": 0.25}, "shares_at_the_fermi_level_percent": {"Sn 5p": 33, "Pd 4d": 17, "Sn 5s": 3, "the rest": 47}, "states_at_the_fermi_level_per_eV_per_atom_of_its_element": {"Pd 4d": 0.12, "Sn 5s": 0.049, "Sn 5p": 0.48}}, "structure": {"cell": {"a": 4.354, "b": 13.162, "c": 3.712}, "sites": [["Mg", "2a", 0, 0, 0], ["Mg", "4j", 0, 0.178, 0.5], ["Pd", "4i", 0, 0.3364, 0], ["Sn", "2c", 0.5, 0, 0.5]], "relaxed_in": "r²SCAN", "starting_structure": "a calculated one from the Alexandria database"}, "ground_state": {"method": "r²SCAN", "program": "our DFT code", "energy_above_hull_meV_per_atom": 70, "magnetic_order": "none"}, "notes_on_the_results": {"notes": ["Within 1.5 eV of the Fermi level the density of states, per eV and atom and averaged over about 0.1 eV, is highest (0.46) at the lower end of that range. Within 1.5 eV of the Fermi level it is lowest (0.19) at +0.55 eV.", "The rest of the states lies in shells that aren't named, such as most elements' outer s, or in no orbital, as between the atoms. At the Fermi level it is so large that the named shells are a poor description. Most metals' empty p shells aren't projected on, so their neighbours' counts and shares take in part of that weight.", "The remaining notes are on the crystal's structure and ground state.", "Another structure of this formula, one from Alexandria in space group P4/mmm, lies 28 meV per atom below the crystal."]}, "run_times": {"this_property": ["Our DFT code, r²SCAN single point with density of states (6 atoms, 810 k-points, 4,608-point k-mesh for the density of states): 14 s on 16 vCPUs (AMD EPYC)."]}}